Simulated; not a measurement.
{"formula": "LuWO4", "space_group": "I4_1/a", "property": "orbital make-up of the electronic states", "method": {"name": "r²SCAN+U (U = 3 eV on W), with Löwdin's projections of the states", "program": "our DFT code", "known_error": "In our tests on eleven compounds of Cr to Ni, VASP's U, which acts on other orbitals than our DFT code's, gave the d states 1 to 9 points more of the valence edge, in one made the lowest empty state another band's, and moved the d states' centre up by up to 0.4 eV and the anion's p down by up to 0.6 in the five where those were compared, while another choice of orbitals often changes a share by 10 to 60% of itself."}, "notes": ["Our DFT code projects the states on free atoms' orbitals, made orthogonal by Löwdin's method, and our own script averages over energy, so counts and shares are approximate.", "A shell's centre is the mean energy of the middle 80% of its filled states, over all its element's atoms, and its marks are the means around their 10% and 90% points. Its count includes its share of the bonds, so a formally empty shell has one too.", "What a shell has below the lowest energy that is counted, as in the 2s bands of N, O and F, is left out, so its count can be short.", "Energies are from the valence-band top, and states are counted down to −12 eV. A shell may have gaps between its marks, so its centre is a mean and needn't be a level. Weight in a distant band can pull a mark far out, and the centre too.", "The U lowers the filled states of the shell that it acts on and raises the empty ones, so these figures depend on its size.", "The shares of the highest filled and the lowest empty state are means over any states that are degenerate with them. Those within 0.3 eV can differ, since a flatter band nearby can outweigh that state.", "The rest of the states lies in shells that aren't named, such as most elements' outer s, or in no orbital, as between the atoms. Most metals' empty p shells aren't projected on, so their neighbours' counts and shares take in part of that weight.", "The d shell of Lu is wide enough to take in part of the neighbours' states, so its weight in the filled states can be too high.", "r²SCAN puts Lu's filled 4f levels too high, so their centre is too shallow.", "These states are calculated without spin–orbit coupling, which would split Lu 4f and W 5d.", "The remaining notes are on the crystal's structure and ground state.", "The gap in r²SCAN+U may be too narrow, but a U on Mo or W can also open a gap in a crystal that is really a metal.", "The magnetic orders were compared without spin–orbit coupling, which is strong on W, and can change which is lowest.", "r²SCAN+U can choose the wrong magnetic order, or give one to a crystal that really has none.", "A U can give moments to a compound with one d electron that really has none, as it does the metal SrVO₃, and VO₂, whose ions really pair."], "caution": "The crystal's structure or ground state is in some doubt; see the notes after the results.", "structure": {"origin_choice": 2, "cell": {"a": 5.154, "c": 10.831}, "sites": [["Lu", "4a", 0, 0.25, 0.125], ["W", "4b", 0, 0.25, 0.625], ["O", "16f", 0.1808, 0.0095, 0.2913]], "relaxed_in": "r²SCAN+U (U = 3 eV on W)", "starting_structure": "a calculated one from the Alexandria database"}, "values": {"filled_shells": {"Lu 5d": {"electrons_per_atom": 1.1, "centre_eV": -5.8, "lower_mark_eV": -7.4, "upper_mark_eV": -3.3}, "Lu 4f": {"electrons_per_atom": 14.0, "centre_eV": -4.12, "lower_mark_eV": -4.6, "upper_mark_eV": -3.7}, "W 5d": {"electrons_per_atom": 3.3, "centre_eV": -5.75, "lower_mark_eV": -7.5, "upper_mark_eV": -0.9}, "O 2p": {"electrons_per_atom": 4.9, "centre_eV": -5.09, "lower_mark_eV": -7.2, "upper_mark_eV": -3.2}}, "shares_within_0.3_eV_of_the_valence_band_top_percent": {"W 5d": 48, "O 2p": 44, "Lu 5d": 4, "Lu 4f": 1, "the rest": 4}, "shares_within_0.3_eV_of_the_conduction_band_bottom_percent": {"W 5d": 65, "O 2p": 24, "Lu 5d": 7, "the rest": 4}, "shares_of_the_highest_filled_state_percent": {"O 2p": 47, "W 5d": 46, "Lu 5d": 3, "Lu 4f": 1, "the rest": 4}, "shares_of_the_lowest_empty_state_percent": {"W 5d": 67, "O 2p": 19, "Lu 5d": 12, "the rest": 3}}, "ground_state": {"method": "r²SCAN+U", "program": "our DFT code", "energy_above_hull_meV_per_atom": 38, "magnetic_order": "antiferromagnetic"}, "notes_on_the_results": {"notes": ["The remaining notes are on the crystal's structure and ground state.", "Another structure of this formula, one from the Materials Project in space group P2/c, lies 29 meV per atom below the crystal.", "The electrons with a U may settle in several states, and this is the lowest that a search found in this cell."]}, "run_times": {"this_property": ["Our DFT code, r²SCAN+U single point with density of states (24 atoms, 90 k-points, 720-point k-mesh for the density of states, spin-polarised): 2.0 min on 16 vCPUs (AMD EPYC)."]}}